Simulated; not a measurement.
{"formula": "V2CS", "space_group": "R-3m", "property": "optical response and colour of a metal", "method": {"name": "r²SCAN", "program": "dft", "known_error": "In our tests on 21 metals, its reflectance near 633 nm missed the measured one by 4 percentage points in the median, but by 19 to 28 in copper, TiN and AuAl₂, and in an earlier test by 38 in VN."}, "notes": ["The spectrum is that of independent particles, without local fields or spin–orbit coupling. The free electrons' damping isn't calculated, but taken as 0.1 eV. The transitions between bands are smeared by 0.1 eV, and their lifetimes, which would smooth peaks and dips, are left out.", "A reflectance is a flat surface's at normal incidence, and the colour is that of its mirror reflection in daylight. They and ε are means over polarisations. The film is free-standing and has that mean ε, and the sunlight is AM1.5G. The sphere is far smaller than the wavelength, and a value for a range is a mean over photon energy.", "These are the figures of the magnetic order that is given, and can change much with that order. The plasma energy and colour can be far off if the moments are false.", "The lowest plasmon is taken as the first energy at which ε₁ rises through zero with an ε₂ under 2, or under 5 if that zero is sharp. The strongest peak of energy loss can lie far higher. Over 8 eV ε₁ often grazes zero, so the plasmon can be many eV wide, and another zero could have counted. Its energy hasn't been tested against measurement.", "The remaining notes are on the crystal's structure and ground state.", "r²SCAN can give a metal moments that are too large, or that the real one lacks, and can choose the wrong order."], "values": {"unscreened_plasma_energy_of_free_electrons_eV": 2.93, "least_unscreened_plasma_energy_over_polarisations_eV": 1.49, "polarisation_of_plasmon_and_onset": "across c", "lowest_plasmon_eV": 23.61, "interband_onset_eV": null, "reflectance_percent": {"450 nm": 43, "550 nm": 50, "633 nm": 51, "650 nm": 52}, "permittivity_at_633_nm": {"ε1": 0.14, "ε2": 17}, "interband_ε2": {"0.5 eV": 66, "0.75 eV": 53, "1 eV": 49, "1.25 eV": 29, "1.5 eV": 25, "2 eV": 17, "3 eV": 11, "5 eV": 13}, "colour_CIELAB": {"L*": 76, "a*": -1, "b*": 7, "C*": 7}, "sunlight_absorbed_by_an_opaque_piece_percent": 44, "daylight_through_a_10_nm_film_percent": 27, "width_of_hyperbolic_range_eV": 0.0, "absorption_of_a_small_sphere_in_water_um2_per_um3": {"400 to 700 nm": 17, "700 to 1350 nm": 5.2}, "mean_interband_ε2_from_800_to_2500_nm": 44}, "structure": {"cell": {"a": 3.116, "c": 16.482}, "sites": [["V", "6c", 0, 0, 0.2729], ["C", "3a", 0, 0, 0], ["S", "3b", 0, 0, 0.5]], "relaxed_in": "r²SCAN", "starting_structure": "a calculated one from the Alexandria database"}, "ground_state": {"method": "r²SCAN", "program": "dft", "energy_above_hull_meV_per_atom": 170, "magnetic_order": "antiferromagnetic"}, "notes_on_the_results": {"notes": ["The free electrons' plasma energy is 2.93 eV (3.4 across c and 1.5 along c). The plasmon is given for light polarised across c, where the crystal conducts best. That polarisation's ε₁ first rises through zero at 0.87 eV, but with an ε₂ of 41 that is too damped to count as a plasmon. The lowest zero that is sharp, or has little loss, is the plasmon at 23.61 eV.", "Up to 8 eV, the mean ε₂ of the transitions between bands has a local peak of 14 at 4.7 eV. For light polarised across c, the ε₂ of the transitions between bands is already over 1 at 0.3 eV, the lowest energy that is looked at, so no onset is given. A clear window, in which it stays under 1 just above the plasmon, is looked for only where the plasmon lies under 5 eV.", "At 633 nm, by axis, ε is −1.4 + 14i across c and 3.3 + 23i along c. Depending on the polarisation, it reflects 50% across c and 54% along c, a contrast of 3 points by the unrounded values.", "Between 0.5 and 5 eV, a small sphere of it in water absorbs with its most prominent peak at 3.64 eV, where its cross-section for each volume is 26 μm² per μm³ and ε is 0.66 + 9.0i for the polarisation that absorbs most. By 5 eV that cross-section has risen further, to 40. The sphere's plasmon needs ε₁ near −3.5 and a small ε₂.", "From 2.26 eV to 3.51 eV, ε₁ is negative for one polarisation and positive for another, and that is the widest of several such stretches. But to count as hyperbolic it has to be larger in size than ε₂ in both, and no such range is 0.05 eV wide. Within that stretch it comes nearest at 2.72 eV, where ε is 3.4 + 10i across c and −3.5 + 15i along c."]}, "run_times": {"this_property": ["r²SCAN single point with independent-particle optics (8 atoms, 1,024 k-points, 89 bands, k·p interpolation between the k-points, spin-polarised): 2.2 min on 4 vCPUs (Intel Xeon)."]}}